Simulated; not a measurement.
{"formula": "Zr2Ni2InBi", "space_group": "I-42d", "property": "quasiparticle band gap", "method": {"name": "G₀W₀ from r²SCAN with the DFT code's correction for the incomplete basis, without phonons or spin–orbit coupling, but for the values that name the coupling", "program": "The DFT code, with the basis correction from", "known_error": "In our tests on 9 compounds of Fe, Co or Ni, G₀W₀ from r²SCAN with the basis correction and the self-energy's diagonal alone missed 9 measured band gaps by 0.3 eV on average (by 35% in the median) and by 0.4 at worst, and was too wide in 8 and too narrow in 1. Spin–orbit coupling was included in 7 of those tests. In our tests on nine simple compounds of Tl, Pb or Bi, with an extrapolated basis, G₀W₀ from r²SCAN was 0.3 eV too wide on average with spin–orbit coupling."}, "notes": ["If the gap lies between d levels of Ni, it is among the least sure in GW, and can change by over 0.5 eV with the functional that GW starts from.", "For the gap with spin–orbit coupling, each band edge is moved as the coupling moves it in r²SCAN.", "Coordinates of k are in the reciprocal axes of the conventional cell."], "caution": "Some of these results are doubtful; see the notes after them.", "values": {"band_gap_eV": 0.62, "gap_type": "direct, or nearly so", "valence_top_at": "Γ", "conduction_bottom_at": "Γ", "least_direct_gap_eV": 0.62, "numerical_error_eV": 0.25, "quasiparticle_weight_at_valence_top": 0.75, "quasiparticle_weight_at_conduction_bottom": 0.71, "gap_between_the_same_states_in_r²SCAN_eV": 0.54, "gap_between_the_same_states_with_bare_exchange_eV": 1.8, "band_gap_with_spin_orbit_eV": 0.62, "least_direct_gap_with_spin_orbit_eV": 0.62}, "structure": {"cell": {"a": 6.171, "c": 12.371}, "sites": [["Zr", "8c", 0, 0, 0.2443], ["Ni", "8d", 0.2502, 0.25, 0.125], ["In", "4a", 0, 0, 0], ["Bi", "4b", 0, 0, 0.5]], "relaxed_in": "r²SCAN", "starting_structure": "a calculated one from the Open Quantum Materials Database"}, "ground_state": {"method": "r²SCAN", "program": "dft", "energy_above_hull_meV_per_atom": 0, "band_gap_eV": 0.54, "band_gap_with_spin_orbit_eV": 0.53, "magnetic_order": "none"}, "notes_on_the_results": {"notes": ["Other k-points, in another valley or along a flat band, lie so near an edge in energy that whether the gap is direct is too close to tell. Taken at face value, the conduction band is 0.02 eV higher at the zone-boundary point k = (0, 0, 1) than at Γ.", "On 64 k-points, with the screening and the empty bands cut off at 100 eV, G₀W₀'s gap is an unconverged 0.94 eV between the final edge states. Extrapolating the mesh, from 32 and 64 points, changes that by 0.00 eV. The DFT code's own correction for the incomplete basis, taken from two further runs on that finer mesh, one without it and one with it and with the program's own choice of bands and screening cutoff, changes it by −0.32 eV. The numerical error is about ±0.25 eV, mostly from the basis. The basis's share of that error isn't measured for this crystal, but is taken as 40% of the correction, and at least 0.25 eV.", "The compact d levels of Ni converge very slowly with the basis in GW, so where they form a band edge, the gap rests on the DFT code's correction for that basis, and may be off by a few tenths of an eV.", "Spin–orbit coupling changes r²SCAN's gap by under 0.02 eV.", "With the coupling, r²SCAN's least direct gap is 0.53 eV. Its bands are taken not to be inverted, since the states on the gap's two sides don't exchange their weights on the elements.", "As is usual, this G₀W₀ takes only the self-energy's diagonal, and linearises the quasiparticle equation. The weights Z are from the runs without the basis correction.", "The DFT code gives the quasiparticle levels and their correction for the basis, and our own scripts extrapolate them in k-points and interpolate them onto a denser mesh of k-points."]}, "run_times": {"this_property": ["G₀W₀@r²SCAN quasiparticle energies with their ground state, 2 runs (12 atoms, 623 bands, 100 eV screening cutoff): 15 s (32 k-points) and 2.5 min (4×4×4 k-mesh) on 16 vCPUs.", "r²SCAN single point with band energies, 3 runs (12 atoms): from 18 s (5×5×5 k-mesh, bands at 1 k-point) to 21 s (5×5×5 k-mesh, bands at 8 k-points) on 4 vCPUs (Intel Xeon), summing to 57 s.", "G₀W₀@r²SCAN quasiparticle energies without the basis correction, with their ground state (12 atoms, 4×4×4 k-mesh, 623 bands, 100 eV screening cutoff): 63 s on 16 vCPUs (Intel Xeon).", "G₀W₀@r²SCAN quasiparticle energies with the basis correction, with their ground state (12 atoms, 4×4×4 k-mesh, 415 bands, 100 eV screening cutoff): 57 s on 16 vCPUs (Intel Xeon).", "r²SCAN+SOC single point with band energies, 2 runs (12 atoms, 75 k-points): 18 s (with a search for the band edges over many further k-points) and 18 s (bands at 9 k-points) on 16 vCPUs.", "Together these used 89 vCPU-minutes."]}}